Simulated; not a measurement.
{"material": "amorphous Ge₄₈Te₃₄Se₁₈", "nominal_atomic_percent": {"Ge": 48.0, "Se": 18.0, "Te": 34.0}, "how_its_cells_were_made": "A learned potential (a NEP) cooled 6 melts of about 100 atoms (starting temperature 1200 K) at 0.7 to 2.1 K/ps, under 0.3 GPa, and another, PET-MAD, annealed them. VASP, in r²SCAN+rVV10 without spin, then relaxed each glass's atoms and volume at 0 K. The melts were cooled under a load, which was chosen to bring six trial glasses near their measured densities. So fast a quench leaves more disorder than a real glass has, and the composition may really crystallise or unmix.", "cell": "Number 5 of 6. One cell's values scatter about the glass's.", "atoms_in_the_cell": {"Ge": 48, "Se": 18, "Te": 34}, "structure": {"method": "A learned potential's quench, last relaxed in r²SCAN+rVV10 by our DFT code.", "cubic_cell_side_angstrom": 14.348, "positions_angstrom": {"Ge": [[9.78, 4.67, 0.39], [8.98, 10.7, 7.57], [13.61, 0.3, 7.6], [9.3, 1.74, 2.62], [8.86, 6.99, 0.24], [11.97, 6.79, 6.53], [1.1, 10.42, 6.14], [6.28, 1.62, 1.43], [5.55, 10.81, 12.45], [13.14, 0.76, 1.01], [11.9, 1.41, 4.6], [7.74, 3.85, 7.22], [12.91, 5.18, 10.24], [1.29, 9.93, 13.92], [13.16, 8.72, 10.67], [8.44, 9.62, 10.71], [5.9, 11.87, 0.47], [0.36, 13.41, 10.65], [6.09, 5.6, 12.71], [8.07, 6.5, 3.57], [3.3, 14.09, 4.45], [1.88, 2.46, 1.25], [3.63, 4.64, 12.98], [2.92, 0.21, 13.63], [6.09, 5.35, 8.5], [4.67, 5.63, 4.83], [9.76, 12.33, 13.65], [5.49, 10.94, 4.91], [6.67, 13.29, 7.62], [6.78, 8.68, 5.93], [14.28, 6.39, 2.1], [2.67, 12.35, 2.65], [13.99, 3.93, 6.6], [12.49, 7.19, 0.26], [4.36, 1.59, 6.56], [9.32, 12.83, 5.03], [11.34, 10.42, 13.56], [1.34, 2.32, 10.22], [9.6, 3.79, 11.24], [1.27, 7.75, 5.6], [10.57, 3.22, 7.83], [2.31, 5.99, 4.13], [4.05, 4.36, 9.41], [12.03, 1.24, 11.16], [3.68, 8.44, 10.3], [7.99, 3.98, 13.12], [1.41, 11.36, 11.7], [13.98, 12.88, 4.37]], "Se": [[4.75, 13.96, 1.0], [1.6, 0.12, 8.83], [5.76, 7.09, 3.28], [12.52, 13.48, 9.61], [0.38, 0.89, 12.17], [0.96, 0.49, 4.56], [6.58, 7.49, 14.13], [12.65, 10.96, 11.69], [2.22, 7.22, 2.06], [10.36, 9.56, 9.06], [9.18, 10.19, 5.3], [11.69, 4.48, 5.71], [9.47, 1.51, 5.07], [13.09, 3.0, 8.92], [13.28, 12.31, 6.54], [9.23, 13.13, 7.61], [0.83, 10.89, 3.61], [9.37, 8.06, 2.35]], "Te": [[10.19, 8.23, 12.62], [8.31, 12.19, 1.5], [12.55, 9.72, 1.34], [0.21, 6.46, 7.7], [8.71, 6.47, 6.07], [1.2, 9.76, 9.6], [0.11, 7.64, 12.82], [3.38, 12.03, 6.3], [6.6, 13.41, 4.78], [4.13, 2.57, 11.34], [4.62, 7.07, 7.06], [2.5, 6.03, 10.66], [11.83, 2.91, 2.3], [3.82, 12.72, 11.59], [0.61, 4.1, 3.44], [9.49, 1.5, 10.07], [10.25, 5.57, 9.36], [6.54, 10.11, 8.31], [7.18, 1.54, 13.26], [6.67, 6.95, 10.5], [1.07, 4.16, 13.71], [4.32, 3.6, 1.26], [10.96, 0.35, 13.71], [3.65, 8.87, 13.03], [7.96, 4.19, 2.29], [1.17, 12.92, 0.56], [13.27, 7.85, 4.28], [6.28, 1.52, 8.46], [2.64, 3.45, 7.44], [11.93, 4.04, 12.52], [6.01, 3.35, 5.13], [8.35, 12.34, 11.51], [4.5, 10.42, 2.3], [11.95, 13.41, 2.83]]}}, "density": {"method": "The volume that VASP's r²SCAN+rVV10 gave after the learned potential's quench.", "known_error": "It was about 4% under the measured density in 32 chalcogenide glasses and films.", "g_per_cm3": 5.2}, "thermal_conductivity": {"method": "Calculated by the harmonic theory of Allen and Feldman, in r²SCAN+rVV10 without spin, by our plane-wave PAW DFT code. That relaxed the cell's atoms again at its volume, to 0.003 eV/Å, and found its force constants by perturbation theory, at 300 eV and Γ. They were interpolated to 4×4×4 wavevectors, with the long-ranged forces of the Born charges. A mode's diffusivity sums its couplings to the others by the heat flux, and we gave that sum's delta function a Gaussian's standard deviation of 0.35 meV, which is four spacings of the lower half of the modes. The modes have Bose–Einstein statistics, and the structure is frozen at every temperature. Anharmonicity, the long free paths of sound waves, any electrons' heat and a film's interfaces are left out.", "known_error": "It usually reads low, and it failed its check on changes. For about 35 chalcogenide glasses and films at room temperature, it gave a median of about 0.75 of the measured value, and 0.6 to 1.15 for eight in ten. Most bulk selenides read about 0.7, as did Ge₂Sb₂Te₅, the best-measured film, while one laboratory's films and two Te-rich glasses mostly read high. It followed the changes among bulk Ge–Ga–Se glasses, but among like tellurides it did worse than assuming none. Other temperatures are unchecked, and many such glasses soften or crystallise below 600 K.", "at_300_k_w_per_m_k": 0.167, "along_x_y_and_z_at_300_k_w_per_m_k": [0.175, 0.158, 0.167], "by_temperature_w_per_m_k": {"100 K": 0.153, "150 K": 0.161, "200 K": 0.164, "250 K": 0.166, "300 K": 0.167, "400 K": 0.168, "500 K": 0.168, "600 K": 0.168}}, "dielectric_response": {"method": "Perturbation theory in r²SCAN+rVV10 by our DFT code, on one shifted k-point, with the ions' part from the harmonic modes at Γ. One soft mode can dominate that part in a cell.", "known_error": "These weren't checked against measurements, and defect levels in a quenched cell's gap can inflate them. In 99 chalcogenide cells the electronic constant was a median 6% above that of a method in VASP, and the static one 9%. In this cell, the program warned that the k-points may be too few for this response.", "electronic_dielectric_constant": 16.6, "static_dielectric_constant": 32.8, "mean_born_charges_e": {"Ge": 2.21, "Se": -2.3, "Te": -1.9}}, "notes_on_the_results": {"remarks": ["1 of the 6 melts showed Bragg peaks at first, and ended amorphous only when cooled again, faster."]}, "run_times": ["r²SCAN+rVV10 relaxation, perturbation theory with a field and Allen–Feldman sums in our DFT code (100 atoms): 1,140 s on 16 vCPUs (AMD EPYC)."]}